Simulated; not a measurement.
{"formula": "K3Sc3NpTe8", "space_group": "R-3m", "property": "band gap", "method": {"name": "HSE06, without phonons or spin–orbit coupling", "program": "dft", "known_error": "We have no test on such magnets, and in our tests on four magnetic dioxides of actinides HSE06 missed the measured gap by 0.3 eV on average."}, "notes": ["The least direct gap is taken within one spin.", "HSE06 with spin–orbit coupling isn't set up here for magnets.", "Spin–orbit coupling, which is left out, splits a partly filled f shell, and may change this gap markedly.", "Coordinates of k are in the reciprocal axes of the conventional cell.", "The remaining notes are on the crystal's structure and ground state.", "A partly filled 5f shell has several states in r²SCAN, and a calculation can end in one that is up to 0.1 eV per atom above the lowest, with another gap and another ranking of the magnetic orders.", "The ground state's moments on neptunium are the spins alone, without the orbital moments that spin–orbit coupling brings. The real moments on neptunium, and their order, may be quite different, or they may vanish.", "r²SCAN+rVV10 can choose the wrong magnetic order, or give one to a crystal that really has none."], "caution": "The crystal's structure or ground state is in some doubt; see the notes after the results.", "structure": {"cell": {"a": 8.536, "c": 24.437}, "sites": [["K", "9d", 0.5, 0, 0.5], ["Sc", "9e", 0.5, 0, 0], ["Np", "3a", 0, 0, 0], ["Te", "6c", 0, 0, 0.2667], ["Te", "18h", 0.1603, 0.8397, 0.5981]], "relaxed_in": "r²SCAN+rVV10", "starting_structure": "a calculated one from the Alexandria database"}, "values": {"band_gap_eV": 1.15, "gap_type": "between opposite spins", "valence_top_at": "Γ", "conduction_bottom_at": "zone-boundary point k = (0, 0.5, 1)", "least_direct_gap_eV": 1.47, "least_direct_gap_at": "zone-boundary point k = (0, 0, 1.5)", "band_gap_with_spin_orbit_eV": null}, "ground_state": {"method": "r²SCAN+rVV10", "program": "dft", "energy_above_hull_meV_per_atom": 29, "band_gap_eV": 0.61, "band_gap_with_spin_orbit_eV": 0.36, "magnetic_order": "ferromagnetic", "kind_of_order_is_decided_in_this_method": false}, "notes_on_the_results": {"notes": ["The valence top is in the minority spin, and the conduction bottom in the other.", "The remaining notes are on the crystal's structure and ground state.", "The magnetic order is undecided, since the states that were compared may fill their orbitals differently."]}, "run_times": {"this_property": ["HSE06 single point with band energies (15 atoms, 16 k-points, bands at 2 k-points, spin-polarised): 5.2 min on 16 vCPUs (Intel Xeon).", "HSE06 single point with band energies (15 atoms, 16 k-points, bands at 2 k-points, spin-polarised): 3.0 min on 32 vCPUs (Intel Xeon).", "PBEsol+U single point, 2 runs (15 atoms, 9 k-points, spin-polarised): 22 s to 3.6 min each on 4 vCPUs (Intel Xeon).", "PBEsol+U search for the lowest filling of the orbitals (15 atoms, 9 k-points, spin-polarised, light settings): 49 s on 4 vCPUs (Intel Xeon).", "Together these used 3.3 vCPU-hours."]}}